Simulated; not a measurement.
{"formula": "ZnSeO3", "space_group": "Pbca", "property": "orbital make-up of the electronic states", "method": {"name": "r²SCAN, with Löwdin's projections of the states", "program": "our DFT code", "known_error": "In our tests on 61 crystals, our DFT code and VASP agreed within 0.05 eV on a centre and 1 point on a share nine times in ten, but another choice of orbitals often changes a share by 10 to 60% of itself, and typically moves a centre by 0.1 eV, or by 0.3 for an early metal's d and 0.7 for a metal's p."}, "notes": ["Our DFT code projects the states on free atoms' orbitals, made orthogonal by Löwdin's method, and our own script averages over energy, so counts and shares are approximate.", "A shell's centre is the mean energy of the middle 80% of its filled states, over all its element's atoms, and its marks are the means around their 10% and 90% points. Its count includes its share of the bonds, so a formally empty shell has one too.", "What a shell has below the lowest energy that is counted, as in the 2s bands of N, O and F, is left out, so its count can be short.", "In our tests against measurement (in arXiv:1505.05245 and arXiv:2007.11150), r²SCAN put the d states of Zn and Cd 1.6 to 3.2 eV too high.", "Energies are from the valence-band top, and states are counted down to −12 eV, or −17 for Zn 3d. A shell may have gaps between its marks, so its centre is a mean and needn't be a level. Weight in a distant band can pull a mark far out, and the centre too.", "The shares of the highest filled and the lowest empty state are means over any states that are degenerate with them. Those within 0.3 eV can differ, since a flatter band nearby can outweigh that state.", "The rest of the states lies in shells that aren't named, such as most elements' outer s, or in no orbital, as between the atoms. At the lowest empty state it is so large that the named shells are a poor description. Most metals' empty p shells aren't projected on, so their neighbours' counts and shares take in part of that weight.", "These states are calculated without spin–orbit coupling, which would split Se 4p.", "The remaining notes are on the crystal's structure and ground state.", "The gap in r²SCAN is typically 20 to 30% too narrow, by our tests."], "caution": "The crystal's structure or ground state is in some doubt; see the notes after the results.", "structure": {"cell": {"a": 6.222, "b": 11.983, "c": 7.246}, "sites": [["Zn", "8c", 0.1344, 0.0953, 0.1083], ["Se", "8c", 0.1098, 0.1425, 0.5439], ["O", "8c", 0.0185, 0.5933, 0.153], ["O", "8c", 0.1585, 0.5654, 0.5292], ["O", "8c", 0.1996, 0.233, 0.9666]], "relaxed_in": "r²SCAN", "starting_structure": "a measured one from the Crystallography Open Database"}, "values": {"filled_shells": {"Zn 3d": {"electrons_per_atom": 9.9, "centre_eV": -4.2, "lower_mark_eV": -5.5, "upper_mark_eV": -2.3}, "Se 4p": {"electrons_per_atom": 2.1, "centre_eV": -4.69, "lower_mark_eV": -6.6, "upper_mark_eV": -1.1}, "O 2p": {"electrons_per_atom": 5.0, "centre_eV": -2.79, "lower_mark_eV": -6.5, "upper_mark_eV": -0.5}}, "shares_within_0.3_eV_of_the_valence_band_top_percent": {"O 2p": 74, "Zn 3d": 9, "Se 4p": 8, "the rest": 9}, "shares_within_0.3_eV_of_the_conduction_band_bottom_percent": {"Se 4p": 45, "O 2p": 19, "the rest": 37}, "shares_of_the_highest_filled_state_percent": {"O 2p": 70, "Se 4p": 12, "Zn 3d": 7, "the rest": 11}, "shares_of_the_lowest_empty_state_percent": {"Se 4p": 36, "O 2p": 11, "the rest": 53}}, "ground_state": {"method": "r²SCAN", "program": "our DFT code", "energy_above_hull_meV_per_atom": 0, "magnetic_order": "none"}, "notes_on_the_results": {"notes": ["The remaining notes are on the crystal's structure and ground state.", "Only estimates put some other structures of this formula higher, so one may still be lower. They rest partly on a stored DFT result in our DFT code's r²SCAN+rVV10, shifted by a fit to the scale of our DFT code's r²SCAN, and partly on a structure that a learned potential relaxed, and DFT didn't."]}, "run_times": {"this_property": ["Our DFT code, r²SCAN single point with density of states (40 atoms, 48 k-points, 360-point k-mesh for the density of states): 65 s on 16 vCPUs (AMD EPYC)."]}}